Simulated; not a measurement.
{"formula": "TiCoSb", "space_group": "F-43m", "property": "the elastic constants, and the bulk, shear and Young's moduli", "method": {"name": "small strains, starting from the crystal as relaxed in r²SCAN+D4", "program": "our DFT code", "run_in": "r²SCAN+D4", "as_run": ["Our DFT code strained the relaxed crystal, in r²SCAN+D4."], "in_general": "The cell is strained slightly along each independent direction, its atoms are relaxed, and the elastic constants are read from the stresses, in the ground state's own method and magnetic order. The moduli are Hill's means for a dense polycrystal at 0 K. They say how a perfect crystal gives at first, and nothing of when it yields or breaks. Our DFT code, VASP or ABINIT gives the forces and stresses, and our own scripts fit the constants to them. Outside our DFT code they also relax the atoms, and they correct VASP's stress for its cutoff."}, "notes": ["Our DFT code strained the relaxed crystal, in r²SCAN+D4."], "values": {"bulk_modulus_in_GPa": 158, "shear_modulus_in_GPa": 87, "Young's_modulus_in_GPa": 220}, "structure": {"cell": {"a": 5.838}, "sites": [["Ti", "4a", 0, 0, 0], ["Co", "4c", 0.25, 0.25, 0.25], ["Sb", "4b", 0.5, 0.5, 0.5]], "relaxed_in": "r²SCAN+D4", "starting_structure": "a calculated one from the Materials Project"}, "notes_on_the_results": {"notes": ["Elastic constants in GPa (atoms relaxed under strains of about 1%): C₁₁ = 295, C₁₂ = 88.8, C₄₄ = 77.0.", "A polycrystal, by Hill's mean: bulk modulus 158 GPa, shear modulus 86.6 GPa, Young's modulus 220 GPa, Poisson's ratio 0.27.", "A scan of these strained cells with the program dftd4 found no sharp step in D4."]}, "run_times": {"this_calculation": ["Our DFT code, r²SCAN+D4 relaxation in a fixed cell for the elastic constants, 3 runs (3 atoms, 7×7×7 k-mesh): from 4 s (1 step) to 8 s (3 steps) on 4 vCPUs (AMD EPYC), summing to 20 s.", "dftd4, D4 dispersion coefficients under strain (3 atoms): 1 s on 4 vCPUs (AMD EPYC).", "Together these used 84 vCPU-seconds."]}}